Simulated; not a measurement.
{"formula": "CsYCoSe3", "space_group": "Cmcm", "property": "Bader charges", "method": {"name": "r²SCAN+rVV10, with Bader's analysis of the density", "program": "our DFT code", "known_error": "In our tests on over 100 crystals, our DFT code's and VASP's mean charges of an element differed by 0.01 e in the median, and by about 0.3 e at most, in perchlorates, where our DFT code's match a calculation with all the electrons."}, "notes": ["Sites are numbered by element in the order of the structure's list, and are given only where an element's atoms differ by 0.05 e or more.", "A Bader charge is not an oxidation state: in a salt it's usually smaller, and in an alloy it also counts how the atoms share the space.", "Our own script averages the atoms' charges, and gives any maximum of the density on a bond between two like atoms of a non-metal or metalloid to those atoms.", "The remaining notes are on the crystal's structure and ground state.", "Without a U, the gap in r²SCAN+rVV10 of a compound with moments on an open d shell can be several times too narrow.", "r²SCAN+rVV10 can choose the wrong magnetic order, or give one to a crystal that really has none."], "values": {"mean_charges_e": {"Cs": 0.81, "Y": 1.95, "Co": 0.71, "Se": -1.15}, "charges_of_unlike_sites_e": {"Se1": -1.12, "Se2": -1.17}, "mean_basin_volumes_Å3": {"Cs": 37.3, "Y": 14.8, "Co": 14.0, "Se": 36.4}}, "structure": {"cell": {"a": 4.099, "b": 15.787, "c": 10.842}, "sites": [["Cs", "4c", 0, 0.2598, 0.25], ["Y", "4a", 0, 0, 0], ["Co", "4c", 0, 0.5355, 0.25], ["Se", "4c", 0, 0.9468, 0.25], ["Se", "8f", 0, 0.3819, 0.5633]], "relaxed_in": "r²SCAN+rVV10", "starting_structure": "a calculated one from the Alexandria database"}, "ground_state": {"method": "r²SCAN+rVV10", "program": "our DFT code", "energy_above_hull_meV_per_atom": 0, "magnetic_order": "antiferromagnetic"}, "run_times": {"this_property": ["Our DFT code, r²SCAN+rVV10 single point with Bader charges (24 atoms, 60 k-points, spin-polarised): 2.1 min on 16 vCPUs (AMD EPYC)."]}}